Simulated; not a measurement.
{"material": "amorphous Al₇₄Sr₂₆ oxide", "nominal_atomic_percent": {"Al": 31.22, "O": 57.81, "Sr": 10.97}, "how_its_cells_were_made": "The learned potential PET-MAD-S 1.6 cooled 6 melts of about 100 atoms (starting temperature 3400 to 4000 K) at 75 to 89 K/ps, with its pressure corrected to DFT's, to 45% of their starting temperature, and then to 300 K in a few ps. VASP, in r²SCAN+rVV10 without spin, then relaxed each glass's atoms and volume at 0 K. Springs kept the hot anions from pairing. So fast a quench leaves more disorder than a real glass has, and the composition may really crystallise or unmix.", "cell": "Number 5 of 6. One cell's values scatter about the glass's.", "atoms_in_the_cell": {"Al": 32, "O": 59, "Sr": 11}, "structure": {"method": "A learned potential's quench, last relaxed in r²SCAN+rVV10 by our DFT code.", "cubic_cell_side_angstrom": 11.055, "positions_angstrom": {"Al": [[4.99, 6.04, 0.77], [1.22, 2.97, 8.85], [10.67, 0.5, 5.45], [0.23, 7.63, 4.64], [1.45, 0.11, 7.79], [3.71, 4.44, 7.49], [9.53, 5.54, 3.24], [1.36, 8.4, 9.78], [5.68, 1.9, 6.18], [8.16, 1.46, 6.71], [0.01, 8.74, 6.93], [3.15, 2.35, 6.06], [7.93, 4.37, 5.99], [0.28, 1.65, 3.33], [9.46, 2.89, 1.23], [4.97, 7.91, 3.66], [10.59, 0.88, 10.25], [4.32, 9.69, 10.74], [4.87, 1.33, 0.49], [3.16, 7.52, 6.32], [9.33, 8.96, 9.4], [0.83, 5.3, 9.78], [2.23, 1.18, 0.88], [5.8, 10.48, 2.28], [10.18, 7.07, 0.52], [9.22, 3.46, 8.79], [3.67, 6.77, 9.67], [3.78, 9.35, 8.02], [6.51, 5.92, 4.78], [6.85, 3.4, 10.89], [3.7, 4.11, 10.63], [3.45, 5.34, 4.57]], "O": [[3.1, 8.4, 10.62], [6.61, 0.62, 6.93], [5.49, 1.15, 2.13], [10.06, 4.11, 2.36], [9.37, 6.91, 2.1], [0.91, 8.5, 3.33], [10.97, 2.23, 4.99], [3.73, 9.26, 6.3], [9.97, 8.37, 5.61], [3.21, 5.69, 6.38], [0.78, 0.44, 0.36], [2.72, 3.61, 4.93], [5.43, 4.35, 0.43], [7.26, 2.72, 5.7], [0.73, 1.29, 8.9], [10.86, 5.96, 4.31], [3.92, 7.58, 8.08], [8.93, 0.46, 5.51], [7.42, 10.2, 2.89], [2.08, 9.74, 8.61], [0.42, 8.29, 0.29], [4.58, 9.53, 3.12], [3.55, 0.08, 0.45], [6.79, 5.59, 6.49], [3.61, 7.27, 4.55], [5.99, 1.93, 10.38], [5.2, 7.04, 2.13], [10.87, 8.46, 8.66], [3.3, 5.74, 0.29], [1.77, 6.67, 9.3], [6.49, 7.63, 4.44], [9.5, 10.55, 10.18], [8.05, 8.95, 8.21], [4.8, 10.16, 9.13], [5.18, 4.94, 4.29], [7.74, 2.98, 1.28], [8.86, 7.7, 10.57], [2.78, 5.33, 2.95], [4.12, 4.96, 9.08], [0.14, 10.53, 6.8], [10.95, 5.59, 0.12], [4.65, 3.03, 7.01], [7.85, 4.2, 9.67], [3.49, 2.54, 0.51], [4.47, 1.48, 5.0], [9.19, 4.15, 7.08], [9.99, 2.51, 10.62], [9.95, 1.49, 2.24], [1.81, 1.91, 2.45], [0.39, 11.05, 3.96], [1.91, 3.87, 10.2], [1.33, 7.78, 6.16], [8.11, 5.13, 4.32], [2.38, 0.86, 6.58], [5.42, 7.0, 10.43], [10.98, 4.17, 8.72], [8.86, 1.78, 8.25], [5.83, 9.92, 0.58], [2.25, 3.36, 7.52]], "Sr": [[2.79, 10.47, 4.53], [7.77, 1.55, 3.35], [2.46, 7.54, 1.93], [7.71, 9.32, 5.75], [7.11, 6.53, 8.75], [7.31, 8.09, 1.41], [0.45, 4.37, 6.01], [1.28, 4.29, 1.68], [4.22, 3.06, 3.06], [10.52, 9.95, 1.98], [7.07, 0.01, 9.29]]}}, "density": {"method": "The volume that VASP's r²SCAN+rVV10 gave after the learned potential's quench.", "known_error": "It was 4% from the measured density (root mean square) in 45 oxide glasses and dense films.", "g_per_cm3": 3.41}, "thermal_conductivity": {"method": "Calculated by the harmonic theory of Allen and Feldman, in r²SCAN+rVV10 without spin, by our plane-wave PAW DFT code. That relaxed the cell's atoms again at its volume, to 0.003 eV/Å, and found its force constants by perturbation theory, at 500 eV and Γ. They were interpolated to 4×4×4 wavevectors, with the long-ranged forces of the Born charges. A mode's diffusivity sums its couplings to the others by the heat flux, and we gave that sum's delta function a Gaussian's standard deviation of 1.3 meV, which is four spacings of the lower half of the modes. The modes have Bose–Einstein statistics, and the structure is frozen at every temperature. Anharmonicity, the long free paths of sound waves, any electrons' heat and a film's interfaces are left out.", "known_error": "It usually reads low, and it failed its check on films. For about 55 bulk oxide glasses at room temperature, it gave a median 0.8 of the measured value, and 0.65 to 1.1 for eight in ten. About a quarter of those were measured as diffusivities, which we multiplied by our own heat capacities. For 19 oxide and nitride films the median was 0.8 too, but that range was 0.5 to 1.6, and it predicted the changes between one laboratory's films no better than assuming none. In–Zn and In–Ga–Zn oxides read 0.45 to 0.75, and no oxide of Hf or Zr could be checked. Other temperatures are nearly unchecked, and the cold values can be much lower still, as Si₃N₄'s was at 100 K.", "at_300_k_w_per_m_k": 0.912, "along_x_y_and_z_at_300_k_w_per_m_k": [0.89, 0.93, 0.916], "by_temperature_w_per_m_k": {"100 K": 0.422, "150 K": 0.608, "200 K": 0.743, "250 K": 0.84, "300 K": 0.912, "400 K": 1.01, "500 K": 1.06, "600 K": 1.09}}, "dielectric_response": {"method": "Perturbation theory in r²SCAN+rVV10 by our DFT code, on a shifted 2×2×2 mesh, with the ions' part from the harmonic modes at Γ. One soft mode can dominate that part in a cell.", "known_error": "These weren't themselves checked against measurements. In 356 oxide cells both constants were a median 2% above those of a method in VASP, whose static constant erred by about 25% against measured oxides. That one was 1.6 to 1.8 times too high for five of nine films with much La or Zr, and only 0.4 to 0.6 of the four highest measured constants, those of Nb₂O₅, SrTa₂O₆, LaLuO₃ and a bismuth borate.", "electronic_dielectric_constant": 2.78, "static_dielectric_constant": 8.28, "mean_born_charges_e": {"Al": 2.58, "O": -1.85, "Sr": 2.41}}, "run_times": ["r²SCAN+rVV10 relaxation, perturbation theory with a field and Allen–Feldman sums in our DFT code (102 atoms): 413 s on 16 vCPUs (AMD EPYC)."]}